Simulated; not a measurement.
{"formula": "InP", "space_group": "F-43m", "property": "the gap in a hybrid made for molecules, with unscreened exchange at long range", "method": {"name": "a long-range corrected hybrid, starting from the crystal as relaxed in r²SCAN+rVV10", "program": "dft", "settings": {"hybrid": "LC-wPBE"}, "run_in": "LC-ωPBE", "as_run": ["The DFT code calculated the crystal as relaxed in r²SCAN+rVV10, with no atom moved, in LC-ωPBE, which has no exact exchange at short range and 100% at long range, on PBE."], "in_general": "CAM-B3LYP (Yanai et al., 2004) and LC-ωPBE (Vydrov and Scuseria, 2006) lack a crystal's screening. Spin–orbit coupling and zero-point motion are left out. Allowing for those, in our tests CAM-B3LYP's gaps were 1 to 3 eV too wide in semiconductors and main-group oxides, and LC-ωPBE's 4 to 5, reaching 5 and 7 with partly filled d shells. CAM-B3LYP was within about 1 eV in alkali halides and alkaline-earth fluorides. The DFT code gives the levels and the moments. Our own scripts find the band edges, taking levels between the k-mesh's points from a like hybrid of shorter range."}, "notes": ["The DFT code calculated the crystal as relaxed in r²SCAN+rVV10, with no atom moved, in LC-ωPBE, which has no exact exchange at short range and 100% at long range, on PBE."], "values": {"band_gap_by_LC-ωPBE_in_eV": 5.9}, "structure": {"cell": {"a": 5.886}, "sites": [["In", "4a", 0, 0, 0], ["P", "4c", 0.25, 0.25, 0.25]], "relaxed_in": "r²SCAN+rVV10", "starting_structure": "a measured one from the Crystallography Open Database"}, "notes_on_the_results": {"notes": ["Band gap (LC-ωPBE): 5.90 eV, direct, at Γ. r²SCAN+rVV10's own gap is 1.06 eV, and direct."]}, "run_times": {"this_calculation": ["LC-ωPBE single point (2 atoms, 7×7×7 k-mesh): 6 s on 16 vCPUs (Intel Xeon).", "The DFT code, double-range-separated hybrid single point with band energies (2 atoms, 7×7×7 k-mesh, bands at 2 k-points): 8 s on 16 vCPUs (Intel Xeon).", "Together these used 3.7 vCPU-minutes."]}}